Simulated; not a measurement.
{"formula": "BaCuMgF7", "space_group": "P2_1/c", "property": "Bader charges", "method": {"name": "r²SCAN, with Bader's analysis of the density", "program": "our DFT code", "known_error": "In our tests on over 100 crystals, our DFT code's and VASP's mean charges of an element differed by 0.01 e in the median, and by about 0.3 e at most, in perchlorates, where our DFT code's match a calculation with all the electrons."}, "notes": ["Sites are numbered by element in the order of the structure's list, and are given only where an element's atoms differ by 0.05 e or more.", "A Bader charge is not an oxidation state: in a salt it's usually smaller, and in an alloy it also counts how the atoms share the space.", "Our own script averages the atoms' charges, and gives any maximum of the density on a bond between two like atoms of a non-metal or metalloid to those atoms.", "The remaining notes are on the crystal's structure and ground state.", "r²SCAN can choose the wrong magnetic order, or give one to a crystal that really has none."], "caution": "The crystal's structure or ground state is in some doubt; see the notes after the results.", "values": {"mean_charges_e": {"Ba": 1.77, "Cu": 1.76, "Mg": 1.79, "F": -0.76}, "charges_of_unlike_sites_e": {"F1": -0.75, "F2": -0.86, "F3": -0.75, "F4": -0.77, "F5": -0.69, "F6": -0.75, "F7": -0.75}, "mean_basin_volumes_Å3": {"Ba": 23.1, "Cu": 7.0, "Mg": 4.5, "F": 13.2}}, "structure": {"cell": {"a": 5.483, "b": 9.752, "c": 9.509, "beta": 93.07}, "sites": [["Ba", "4e", 0.2385, 0.1804, -0.0005], ["Cu", "4e", 0.3052, 0.6147, 0.1869], ["Mg", "4e", 0.1976, 0.6041, 0.8108], ["F", "4e", 0.0285, 0.7124, 0.2496], ["F", "4e", 0.1199, 0.5423, 0.6256], ["F", "4e", 0.131, 0.0451, 0.6316], ["F", "4e", 0.2411, 0.6905, 0.0024], ["F", "4e", 0.3818, 0.5454, 0.3649], ["F", "4e", 0.3935, 0.0529, 0.3747], ["F", "4e", 0.4764, 0.7216, 0.7467]], "relaxed_in": "r²SCAN", "starting_structure": "a calculated one from the Materials Project"}, "ground_state": {"method": "r²SCAN", "program": "our DFT code", "energy_above_hull_meV_per_atom": 0, "magnetic_order": "antiferromagnetic"}, "notes_on_the_results": {"notes": ["The remaining notes are on the crystal's structure and ground state.", "Without a U, the gap in r²SCAN of a compound with moments on an open d shell can be several times too narrow."]}, "run_times": {"this_property": ["Our DFT code, r²SCAN single point with Bader charges (40 atoms, 84 k-points, spin-polarised): 2.0 min on 16 vCPUs (AMD EPYC)."]}}